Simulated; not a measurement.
{"formula": "YSi2", "space_group": "P6/mmm", "property": "dilute substitutional solute", "of": {"solute": "Mg"}, "method": {"name": "r²SCAN supercell, relaxed in a fixed cell and corrected for its strain", "program": "dft", "known_error": "In pure non-magnetic metals, plain r²SCAN missed 22 measured heats of solution by 0.13 eV on average and up to 0.5, 32 changes of volume by 0.6 Å³ and up to 3.8, with transition metals' the worst, and 18 bindings with a vacancy by 0.07 eV and up to 0.2, and all three heats at saturation were 0.3 to 0.7 eV too high; no compound was checked."}, "notes": ["One atom of Mg took the place of one of Si or Y in a supercell of 48 atoms that repeats every 10.7 Å, and the atoms were relaxed in the fixed cell. Each of two unlike sites was calculated.", "No site between the atoms was calculated. Each relaxation kept its starting symmetry, so a lower form with less would have been missed. Zero-point motion and the entropy of vibrations are left out.", "Only the kinds of vacancy beside the solute were calculated, and the host's commonest may be another.", "The remaining notes are on the crystal's structure and ground state.", "A real form can lie above another if it is made at high pressure or temperature. DFT can also misrank two forms, as r²SCAN puts rutile above anatase, and hcp Co above bcc."], "values": {"replaces": "Si", "heat_of_solution_from_its_element_eV": 0.1, "chemical_potential_of_the_replaced_atom_for_that_heat_from_its_element_eV": 0.0, "heat_of_solution_at_saturation_eV": 0.4, "change_of_volume_Å3_per_solute_atom": 10.2, "strongest_binding_with_a_neighbouring_vacancy_eV": 0.02, "that_vacancy_is_of": "Si"}, "structure": {"cell": {"a": 4.066, "c": 4.002}, "sites": [["Y", "1a", 0, 0, 0], ["Si", "2d", "1/3", "2/3", 0.5]], "relaxed_in": "r²SCAN", "starting_structure": "a calculated one from the Materials Project"}, "ground_state": {"method": "r²SCAN", "program": "dft", "energy_above_hull_meV_per_atom": 96, "magnetic_order": "none"}, "notes_on_the_results": {"notes": ["Its heat of solution on Si is 0.10 eV, counted from hcp Mg (space group P6_3/mmc). That is for the growth of the host that favours the solute most, with a chemical potential, counted from the element at 0 K, of 0.00 eV for Si, in equilibrium with solid Y₃Si₅ from our own calculations. It would be 0.76 eV on Y, in the growth that favours each. At saturation the heat on Si is 0.40 eV, with chemical potentials, counted from the elements at 0 K, of −0.31 eV for Mg and 0.00 eV for Si, in equilibrium with solid Y₃Si₅ from our own calculations and solid Mg₂Si from the Materials Project. That heat depends on how stable solid Y₃Si₅ really is, for which only a predicted structure was used. The higher that is, the less dissolves. The host lies 96 meV per atom above its competing phases, which set the chemical potentials. Its own atoms' are on average that much higher, and one element's may be several times that, which would shift the heats.", "Relaxing moves the nearest atoms: 3 Si by 0.11 Å outwards on average. By the cell's stress and the host's bulk modulus, each atom of Mg would swell the crystal by 10.2 Å³, or 54% of a mean atom's volume. For the fixed cell's strain, 0.02 eV has been taken off its energy there. No moment was put on the solute.", "Its binding energy with a vacancy of Si at 2.35 Å is 0.02 eV, which is too little to tell from none. There the Mg, which is on Si, moves 1.16 Å towards the empty site, which is 50% of the way. That is counted from the solute and the vacancy in cells of their own, with every cell corrected for its strain.", "The remaining notes are on the crystal's structure and ground state.", "Another structure of this formula, one from the Materials Project in space group I4_1/amd, lies 17 meV per atom below the crystal."]}, "run_times": {"this_property": ["Choice of a supercell: 3 s on 16 vCPUs (AMD EPYC).", "r²SCAN single point, 3 runs (3 atoms, 3,072 k-points): 8 to 15 s each on 4 vCPUs (AMD EPYC), summing to 38 s.", "r²SCAN single point, 5 runs (192 k-points): from 51 s to 2.2 min (both of those: 48 atoms) on 16 vCPUs (AMD EPYC), summing to 7.7 min.", "r²SCAN relaxation in a fixed cell, 8 runs (16 k-points): from 14 s (48 atoms, 4 steps) to 38 s (47 atoms, 9 steps) on 16 vCPUs (AMD EPYC), summing to 3.4 min.", "Together these used 3.0 vCPU-hours.", "Its runs, timed or not, include those on the perfect crystal, but not any shared ones behind its elements' energies and its competing phases."]}}